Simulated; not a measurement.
{"formula": "LiUO2(AsO4)", "space_group": "P-1", "property": "orbital make-up of the electronic states", "method": {"name": "r²SCAN, with Löwdin's projections of the states", "program": "our DFT code", "known_error": "In our tests on 61 crystals, our DFT code and VASP agreed within 0.05 eV on a centre and 1 point on a share nine times in ten, but another choice of orbitals often changes a share by 10 to 60% of itself, and typically moves a centre by 0.1 eV, or by 0.3 for an early metal's d and 0.7 for a metal's p."}, "notes": ["Our DFT code projects the states on free atoms' orbitals, made orthogonal by Löwdin's method, and our own script averages over energy, so counts and shares are approximate.", "A shell's centre is the mean energy of the middle 80% of its filled states, over all its element's atoms, and its marks are the means around their 10% and 90% points. Its count includes its share of the bonds, so a formally empty shell has one too.", "What a shell has below the lowest energy that is counted, as in the 2s bands of N, O and F, is left out, so its count can be short.", "Energies are from the valence-band top, and states are counted down to −12 eV, or −17 for As 4s. A shell may have gaps between its marks, so its centre is a mean and needn't be a level. Weight in a distant band can pull a mark far out, and the centre too.", "In reality the 5f states of U are much changed by spin–orbit coupling and by correlation, which are left out, so their figures are only a rough guide.", "The shares of the highest filled and the lowest empty state are means over any states that are degenerate with them. Those within 0.3 eV can differ, since a flatter band nearby can outweigh that state.", "The rest of the states lies in shells that aren't named, such as most elements' outer s, or in no orbital, as between the atoms. Most metals' empty p shells aren't projected on, so their neighbours' counts and shares take in part of that weight.", "The d shell of U is wide enough to take in part of the neighbours' states, so its weight in the filled states can be too high.", "The remaining notes are on the crystal's structure and ground state.", "Where empty 5f levels set the gap, that in r²SCAN can be far narrower than a hybrid functional's, and we haven't tested it against measurement.", "With spin–orbit coupling a gap in r²SCAN is usually too narrow, so it needn't be nearer the real one than the gap without."], "values": {"filled_shells": {"U 6d": {"electrons_per_atom": 1.7, "centre_eV": -3.1, "lower_mark_eV": -5.4, "upper_mark_eV": -1.7}, "U 5f": {"electrons_per_atom": 2.6, "centre_eV": -1.56, "lower_mark_eV": -3.6, "upper_mark_eV": -0.2}, "As 4s": {"electrons_per_atom": 0.6, "centre_eV": -8.11, "lower_mark_eV": -12.0, "upper_mark_eV": -7.5}, "As 4p": {"electrons_per_atom": 1.1, "centre_eV": -4.6, "lower_mark_eV": -5.2, "upper_mark_eV": -2.7}, "O 2p": {"electrons_per_atom": 4.7, "centre_eV": -2.2, "lower_mark_eV": -5.1, "upper_mark_eV": -0.6}}, "shares_within_0.3_eV_of_the_valence_band_top_percent": {"O 2p": 66, "U 5f": 25, "the rest": 8}, "shares_within_0.3_eV_of_the_conduction_band_bottom_percent": {"U 5f": 98, "O 2p": 1, "the rest": 1}, "shares_of_the_highest_filled_state_percent": {"O 2p": 69, "U 5f": 23, "the rest": 8}, "shares_of_the_lowest_empty_state_percent": {"U 5f": 100}}, "structure": {"cell": {"a": 5.044, "b": 5.338, "c": 10.11, "alpha": 89.42, "beta": 97.24, "gamma": 104.84}, "sites": [["Li", "2i", 0.0464, 0.4383, 0.7708], ["U", "1a", 0, 0, 0], ["U", "1h", 0.5, 0.5, 0.5], ["As", "2i", 0.4141, 0.0161, 0.7418], ["O", "2i", 0.1803, 0.4964, 0.3972], ["O", "2i", 0.189, 0.8284, 0.8364], ["O", "2i", 0.2302, 0.308, 0.9747], ["O", "2i", 0.2755, 0.8594, 0.1661], ["O", "2i", 0.286, 0.257, 0.6729], ["O", "2i", 0.4587, 0.8285, 0.6195]], "relaxed_in": "r²SCAN", "starting_structure": "a calculated one from the Materials Project"}, "ground_state": {"method": "r²SCAN", "program": "our DFT code", "energy_above_hull_meV_per_atom": 0, "magnetic_order": "none"}, "run_times": {"this_property": ["Our DFT code, r²SCAN single point with density of states (18 atoms, 75 k-points, 792-point k-mesh for the density of states): 46 s on 16 vCPUs (AMD EPYC)."]}}